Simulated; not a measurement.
{"material": "amorphous Si₆₄H₂₇N₉ at 2.093 g/cm³", "nominal_atomic_percent": {"H": 27.0, "N": 9.0, "Si": 64.0}, "how_its_cells_were_made": "Learned potentials (NEPs) cooled 6 melts of about 122 atoms (starting temperature 2600 to 3000 K) at 6.6 to 96 K/ps, at the stated density. Of several coolings of each, the amorphous one of lowest energy was annealed by the learned potential PET-MAD. The amorphous ones were 6 from NEP89. VASP, in r²SCAN+rVV10 without spin, then relaxed each glass's atoms at 0 K. Springs hindered gas molecules from forming while it was hot. The density is an input. So fast a quench leaves far more dangling bonds than a real film has, and the composition may really crystallise or unmix.", "cell": "Number 4 of 6. One cell's values scatter about the glass's.", "atoms_in_the_cell": {"H": 33, "N": 11, "Si": 78}, "structure": {"method": "A learned potential's quench, last relaxed in r²SCAN+rVV10 by our DFT code.", "cubic_cell_side_angstrom": 12.357, "positions_angstrom": {"H": [[8.06, 8.33, 10.14], [6.65, 2.03, 11.54], [10.46, 3.86, 0.32], [1.04, 7.97, 7.55], [4.32, 1.11, 10.56], [6.14, 6.23, 0.09], [2.72, 8.3, 0.6], [2.81, 6.13, 7.15], [10.07, 4.46, 11.0], [7.46, 8.96, 11.51], [7.08, 6.1, 10.18], [4.62, 6.83, 1.52], [6.0, 1.78, 9.07], [7.53, 4.17, 10.94], [2.35, 7.36, 9.19], [4.18, 1.54, 8.51], [8.13, 3.42, 1.23], [0.76, 7.46, 11.3], [1.15, 5.04, 7.88], [0.1, 12.02, 11.86], [4.4, 7.16, 11.69], [3.73, 4.48, 11.09], [4.73, 7.26, 9.42], [8.94, 2.53, 12.07], [4.02, 1.36, 0.59], [1.52, 1.08, 10.12], [8.8, 1.21, 1.96], [0.5, 3.99, 9.84], [1.02, 10.17, 10.85], [1.34, 9.67, 1.64], [12.01, 10.22, 9.09], [4.84, 3.66, 0.36], [3.13, 4.93, 9.6]], "N": [[0.79, 0.17, 1.94], [8.31, 8.55, 11.11], [2.96, 4.41, 10.45], [3.47, 9.29, 10.58], [3.05, 3.38, 7.08], [2.44, 11.28, 8.93], [3.86, 9.02, 7.74], [8.49, 2.08, 9.58], [1.0, 4.74, 5.33], [4.58, 11.52, 6.82], [2.7, 11.8, 11.86]], "Si": [[7.64, 3.4, 2.64], [7.01, 8.14, 7.72], [10.61, 9.73, 9.12], [2.19, 3.2, 2.22], [1.45, 4.01, 6.84], [1.83, 8.43, 4.56], [9.16, 2.87, 4.26], [1.26, 0.26, 0.24], [10.57, 4.44, 7.0], [7.24, 2.23, 8.37], [10.47, 5.88, 10.85], [8.87, 11.91, 11.77], [11.16, 2.75, 1.0], [11.15, 3.49, 3.22], [10.35, 8.04, 7.5], [7.4, 10.17, 5.21], [7.88, 2.73, 11.08], [5.57, 9.04, 4.36], [4.96, 8.17, 6.61], [8.56, 8.28, 5.98], [0.62, 8.86, 2.66], [4.03, 0.52, 5.84], [0.2, 6.2, 11.89], [1.34, 4.93, 3.6], [7.27, 1.0, 6.42], [2.97, 11.92, 4.08], [4.66, 10.75, 2.99], [6.87, 10.22, 8.93], [4.73, 5.87, 2.65], [8.19, 11.6, 3.54], [7.21, 6.6, 1.06], [8.53, 4.45, 5.86], [11.98, 7.01, 1.71], [11.94, 5.75, 5.58], [6.28, 0.0, 2.41], [5.75, 2.19, 2.94], [3.03, 6.5, 4.09], [1.34, 4.28, 11.03], [11.54, 0.72, 8.3], [2.39, 10.64, 10.57], [3.25, 10.62, 7.49], [7.54, 6.13, 8.76], [4.38, 3.69, 1.79], [11.58, 12.26, 2.73], [1.04, 2.62, 0.26], [4.64, 3.98, 6.48], [1.86, 10.55, 5.57], [5.56, 2.17, 5.25], [9.17, 0.7, 5.1], [9.05, 9.63, 2.58], [10.4, 8.65, 0.9], [6.31, 11.3, 6.98], [9.46, 0.63, 9.68], [3.58, 8.19, 9.23], [3.91, 8.51, 12.09], [4.24, 0.37, 11.85], [11.89, 10.23, 5.73], [6.4, 11.77, 0.11], [10.42, 11.79, 6.68], [8.69, 6.39, 4.54], [1.5, 0.44, 8.77], [0.13, 7.95, 6.37], [3.93, 6.15, 6.15], [9.02, 7.17, 12.15], [9.76, 9.74, 11.3], [11.98, 2.5, 6.84], [6.89, 8.54, 2.37], [7.03, 5.59, 3.1], [8.93, 11.16, 8.36], [12.13, 1.73, 4.45], [9.98, 0.7, 1.19], [1.66, 1.15, 3.15], [3.05, 1.7, 7.55], [5.44, 9.8, 0.98], [9.92, 6.01, 8.61], [10.91, 5.84, 3.5], [11.19, 10.05, 3.55], [6.78, 4.31, 7.52]]}}, "density": {"method": "It's an input.", "g_per_cm3": 2.09}, "pressure": {"method": "The static pressure at that density, in r²SCAN+rVV10 by our DFT code.", "known_error": "It was within 1.5 GPa of VASP's in 19 films. It depends on the quench, and isn't a prediction of a deposited film's stress.", "gpa": 1.3}, "thermal_conductivity": {"method": "Calculated by the harmonic theory of Allen and Feldman, in r²SCAN+rVV10 without spin, by our plane-wave PAW DFT code. That relaxed the cell's atoms again at its volume, to 0.003 eV/Å, and found its force constants by perturbation theory, at 500 eV and the k-point (¼, ¼, ¼). They were interpolated to 4×4×4 wavevectors. The long-ranged forces of the Born charges are left out in this cell, where the filled and empty levels at that k-point, which may be a defect's, lie within 0.5 eV, and the levels there are smeared by 0.05 eV. A mode's diffusivity sums its couplings to the others by the heat flux, and we gave that sum's delta function a Gaussian's standard deviation of 1.2 meV, which is four spacings of the lower half of the modes. The modes have Bose–Einstein statistics, and the structure is frozen at every temperature. Anharmonicity, the long free paths of sound waves, any electrons' heat and a film's interfaces are left out.", "known_error": "It failed its check, and can read far too low. For 17 films of silicon nitride, silicon and carbon at room temperature, it gave a median 0.7 of the measured value, and 0.4 to 1.0 for eight in ten. It told them apart no better than one constant does. Hydrogenated silicon came out at a third of the measured value, and a bulk diamond-like carbon at under a tenth. Three carbon films read 0.8 to 1.5 at room temperature, and 0.4 to 0.9 at 100 K.", "at_300_k_w_per_m_k": 0.534, "along_x_y_and_z_at_300_k_w_per_m_k": [0.535, 0.548, 0.519], "by_temperature_w_per_m_k": {"100 K": 0.321, "150 K": 0.419, "200 K": 0.476, "250 K": 0.511, "300 K": 0.534, "400 K": 0.56, "500 K": 0.573, "600 K": 0.581}}, "run_times": ["r²SCAN+rVV10 relaxation, perturbation theory and Allen–Feldman sums in our DFT code (122 atoms): 1,703 s on 16 vCPUs (AMD EPYC)."]}